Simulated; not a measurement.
{"formula": "Tl2WCl6", "space_group": "I4/mmm", "property": "band gap", "method": {"name": "HSE06, without phonons or spin–orbit coupling", "program": "dft", "known_error": "In our one test on a magnet of a 4d or 5d metal HSE06's gap was about 2 eV wider than the measured one, and in 44 magnetic insulators of 3d metals it missed by 0.7 eV on average."}, "notes": ["Those differ slightly, which adds to the error of any difference between the runs, and can by itself fail a check.", "Whether the gap is direct is judged in the zone of the magnetic cell, which is twice as large as the crystal's primitive cell and folds its bands.", "Spin–orbit coupling, which is left out, may narrow this gap.", "In our tests on 202 insulators with thallium, it took 0.15 eV off the gap in the median, and up to 1.0.", "An atomic sphere holds only a third to three quarters of a 4d or 5d ion's spin.", "The remaining notes are on the crystal's structure and ground state.", "The magnetic orders were compared without spin–orbit coupling, which is strong on W, and can change which is lowest.", "r²SCAN+U+rVV10 can choose the wrong magnetic order, or give one to a crystal that really has none.", "With a U, an order of the d orbitals can distort a crystal far more than it really does."], "caution": "The crystal's structure or ground state is in some doubt; see the notes after the results.", "structure": {"cell": {"a": 6.8, "c": 10.164}, "sites": [["Tl", "4d", 0, 0.5, 0.25], ["W", "2a", 0, 0, 0], ["Cl", "4e", 0, 0, 0.239], ["Cl", "8h", 0.2467, 0.2467, 0]], "relaxed_in": "r²SCAN+U+rVV10 (U = 3 eV on W)", "starting_structure": "a calculated one from the Materials Project"}, "values": {"band_gap_eV": 1.1, "gap_type": "indirect", "least_direct_gap_eV": 1.34, "band_gap_with_spin_orbit_eV": null, "sizes_of_the_largest_moments_within_atomic_spheres_μB": {"W": 1.2}}, "ground_state": {"method": "r²SCAN+U+rVV10", "program": "dft", "energy_above_hull_meV_per_atom": 0, "band_gap_eV": 1.35, "band_gap_with_spin_orbit_eV": 1.28, "magnetic_order": "antiferromagnetic"}, "notes_on_the_results": {"notes": ["HSE06 with spin–orbit coupling isn't set up here for magnets. The change that the coupling makes in r²SCAN+U+rVV10 would leave a gap of 1.03 eV, but what it does to this partly filled shell there needn't hold in HSE06.", "The remaining notes are on the crystal's structure and ground state.", "The crystal's relaxation began in space group Fm-3m with 9 atoms in the primitive cell, and didn't keep that symmetry.", "The gap in r²SCAN+U+rVV10 may be too narrow, but a U on Mo or W can also open a gap in a crystal that is really a metal."]}, "run_times": {"this_property": ["HSE06 single point with band energies (18 atoms, 18 k-points, bands at 7 k-points, spin-polarised): 50 s on 16 vCPUs (AMD EPYC).", "PBEsol+U single point, 2 runs (18 atoms, 8 k-points, spin-polarised): 8 s each on 4 vCPUs (AMD EPYC).", "PBEsol+U search for the lowest filling of the orbitals (18 atoms, 8 k-points, spin-polarised, light settings): 47 s on 4 vCPUs (AMD EPYC).", "HSE06 single point with band energies (18 atoms, 18 k-points, bands at 7 k-points, spin-polarised): 5.6 min on 16 vCPUs (AMD EPYC).", "Together these used 1.8 vCPU-hours."]}}